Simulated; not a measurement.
{"formula": "SrIn2SnO6", "space_group": "R-3", "property": "lattice thermal conductivity", "of": {"temperature_K": 300}, "method": {"name": "the phonons' Boltzmann equation with three-phonon, four-phonon and isotope scattering, and wave-like tunnelling between branches, on forces from r²SCAN", "program": "The DFT code, phono3py 4.13 and FourPhonon 1.3, with our own scripts for the force constants", "known_error": "In our test of r²SCAN near 300 K on 44 crystals that are bonded in three dimensions, it lay typically 13% above single crystals' measured values and 50% above polycrystals', and one in ten was off by a factor of 2."}, "notes": ["The crystal is taken as perfectly ordered, and any mixing of its elements on one kind of site, as in a solid solution, would usually lower the conductivity, and greatly if their masses differ widely.", "The conductivity is a mean over directions, for the perfect lattice as it is at 0 K, whether or not that survives to this temperature.", "The force constants were fitted to the forces in 142 randomly displaced supercells, with Born charges found by perturbation theory with r²SCAN.", "The strongest bonds set the cubic forces' share, which says little of a loosely held atom.", "The carriers' medians are weighted by the heat that each mode carries, and that of the free path needn't be the product of the other two. These medians follow whichever modes still carry the heat, so more scattering can raise them.", "The carriers' speed along a direction is only its part that way, and the figures that name no direction are of the mean.", "Branches are counted from the lowest at each wavevector.", "The phonons' mesh has 1,089 wavevectors, and a listed mode's share of the heat is that of all its equivalent wavevectors together. The modes nearest Γ also stand for the longer waves that the mesh misses, so their shares, and those of the lowest frequencies, depend on the mesh.", "Tunnelling between branches is in the conductivity, and is left out of the shares of the heat and of the medians.", "Wavevectors q are in the reciprocal axes of the conventional cell.", "The values leave out spin–orbit coupling.", "The remaining notes are on the crystal's structure and ground state.", "The gap in r²SCAN is typically 20 to 30% too narrow, by our tests."], "structure": {"cell": {"a": 5.532, "c": 17.629}, "sites": [["Sr", "3a", 0, 0, 0], ["In", "6c", 0, 0, 0.1859], ["Sn", "3b", 0, 0, 0.5], ["O", "18f", 0.0019, 0.3608, 0.7713]], "relaxed_in": "r²SCAN", "starting_structure": "a calculated one from the Open Quantum Materials Database"}, "values": {"conductivity_W_per_m_K": 8.5, "conductivity_by_axis_W_per_m_K": {"a": 11, "b": 11, "c": 4.4}, "isotopically_pure_conductivity_W_per_m_K": 8.6, "conductivity_in_100_nm_grains_W_per_m_K": 5.1, "conductivity_by_axis_within_one_100_nm_grain_W_per_m_K": {"a": 6.3, "b": 6.3, "c": 2.8}, "frequency_below_which_heat_is_carried_in_100_nm_grains_cm-1": {"50%": 80, "90%": 181}, "percent_of_heat_by_the_lowest_three_branches_in_100_nm_grains": 63, "lattice_thermal_diffusivity_mm2_per_s": 4.0, "isochoric_heat_capacity_MJ_per_m3_K": 2.12, "heat_carriers": {"median_free_path_nm": 57, "median_speed_km_per_s": 3.2, "median_lifetime_ps": 16, "percent_of_heat_capacity_that_carries_half_the_heat": 0.97}, "heat_carriers_along_the_best_direction": {"median_speed_km_per_s": 2.7, "median_lifetime_ps": 16, "percent_of_heat_capacity_that_carries_half_the_heat": 0.57}, "heat_carriers_along_the_worst_direction": {"median_speed_km_per_s": 1.8, "median_lifetime_ps": 18, "percent_of_heat_capacity_that_carries_half_the_heat": 0.5}, "frequency_below_which_heat_is_carried_cm-1": {"50%": 61, "90%": 164}, "percent_of_heat_by_frequency_cm-1": {"0 to 40": 18, "40 to 60": 31, "60 to 80": 18, "80 to 100": 9, "100 to 120": 7, "120 to 140": 3, "140 to 160": 3, "160 to 180": 5, "180 to 200": 2, "over 200": 5}, "percent_of_heat_by_branch": {"1": 16, "2": 29, "3": 32, "4": 2, "5": 4, "6": 1, "7 to 30": 17}, "modes_that_carry_the_most_heat": [{"branch": 3, "at": "q = (1/11, 0, 0)", "equivalent_wavevectors": 6, "frequency_cm-1": 41, "speed_km_per_s": 6.3, "lifetime_ps": 81, "percent_of_heat": 10.0}, {"branch": 2, "at": "q = (1/11, 0, 0)", "equivalent_wavevectors": 6, "frequency_cm-1": 23, "speed_km_per_s": 3.6, "lifetime_ps": 97, "percent_of_heat": 4.0}, {"branch": 3, "at": "q = (1/11, 0, 1/3)", "equivalent_wavevectors": 6, "frequency_cm-1": 46, "speed_km_per_s": 5.7, "lifetime_ps": 34, "percent_of_heat": 3.1}, {"branch": 3, "at": "q = (0, 1/11, 1/3)", "equivalent_wavevectors": 6, "frequency_cm-1": 46, "speed_km_per_s": 5.7, "lifetime_ps": 31, "percent_of_heat": 2.7}, {"branch": 3, "at": "q = (1/11, 1/11, 0)", "equivalent_wavevectors": 6, "frequency_cm-1": 69, "speed_km_per_s": 5.8, "lifetime_ps": 24, "percent_of_heat": 1.9}, {"branch": 2, "at": "q = (0, 1/11, 1/3)", "equivalent_wavevectors": 6, "frequency_cm-1": 28, "speed_km_per_s": 3.2, "lifetime_ps": 55, "percent_of_heat": 1.5}, {"branch": 2, "at": "q = (1/11, 1/11, 0)", "equivalent_wavevectors": 6, "frequency_cm-1": 39, "speed_km_per_s": 3.4, "lifetime_ps": 54, "percent_of_heat": 1.5}, {"branch": 2, "at": "q = (1/11, 0, 1/3)", "equivalent_wavevectors": 6, "frequency_cm-1": 28, "speed_km_per_s": 3.2, "lifetime_ps": 51, "percent_of_heat": 1.4}], "heat_capacity_weighted_anharmonic_linewidth_percent_of_frequency": 1.5, "cubic_forces_at_classical_thermal_displacements_percent_of_harmonic": 16, "four_phonon_percent_of_heat_carrying_phonons_scattering": 4, "tunnelling_percent_of_conductivity": 2}, "ground_state": {"method": "r²SCAN", "program": "dft", "energy_above_hull_meV_per_atom": 68, "magnetic_order": "none"}, "notes_on_the_results": {"notes": ["The conductivity would be 5% higher without four-phonon scattering, and unchanged in the relaxation-time approximation.", "Our own correction for the longest sound waves, which phono3py's mesh samples poorly, gives 12% of the conductivity.", "The grains' walls are taken to scatter every phonon. The conductivity in grains includes 0.21 W/(m K) of tunnelling, which was calculated again with the walls' scattering added to the modes' widths. The values by axis within one grain include tunnelling.", "By the fitted force constants, the lowest optical mode at Γ is 105 cm⁻¹, moving the atoms mostly perpendicular to c, with 82% of its kinetic energy on Sr and 13% on In; and the lowest mode of the waves that double the cell, at q = (0, 0, 3/2), is 47 cm⁻¹, moving the atoms mostly perpendicular to c, with 56% of its kinetic energy on In, 25% on Sn and 19% on O. A mode can be low because its atoms are heavy, so these shares needn't show which atom is held most loosely.", "A separate calculation of its harmonic spectrum, by frozen waves, found no imaginary mode at its own wavevectors."]}, "run_times": {"this_property": ["Drawing of randomly displaced supercells: 1 s on 4 vCPUs (AMD EPYC).", "r²SCAN single point, 132 runs: from 8 s (30 atoms, 6 k-points) to 29 s (50 atoms, 6 k-points) on 4 vCPUs (AMD EPYC), summing to 40 min.", "r²SCAN single point, 14 runs (50 atoms): from 6 s to 14 s (both of those: 2×2×2 k-mesh) on 16 vCPUs (AMD EPYC), summing to 2.2 min.", "r²SCAN DFPT permittivity and Born charges with their ground state (10 atoms, 100 k-points, further k-points of its own for the field's response): 13 s on 16 vCPUs (AMD EPYC).", "phono3py and FourPhonon, phonon Boltzmann transport with three-phonon scattering and randomly sampled four-phonon processes, after a fit of force constants to given forces (10 atoms, 1,089 three-phonon q-points): 5.8 min on 16 vCPUs (AMD EPYC).", "Together these used 4.9 vCPU-hours."]}}